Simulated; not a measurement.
{"formula": "NiPt", "space_group": "Pmmn", "property": "magnetic moments under pressure", "method": {"name": "r²SCAN, from cells of slightly less and more volume with the shape and atoms relaxed, at 0 K", "program": "dft", "known_error": "In our tests of r²SCAN on three strongly magnetic metals, the net moment's fall with pressure was within 12% of the measured one in two of them, but three times too small in YFe₂, and in 29 crystals whose d ln m/d ln V was 1 or more, another meta-GGA found no magnetic order in half, and typically differed by a factor of two in the rest."}, "notes": ["The values leave out spin–orbit coupling.", "The remaining notes are on the crystal's structure and ground state.", "r²SCAN can give a metal moments that are too large, or that the real one lacks, and can choose the wrong order."], "caution": "The crystal's structure or ground state is in some doubt; see the notes after the results.", "structure": {"origin_choice": 2, "cell": {"a": 2.694, "b": 3.711, "c": 5.286}, "sites": [["Ni", "2a", 0.25, 0.25, 0.1226], ["Pt", "2a", 0.25, 0.25, 0.645]], "relaxed_in": "r²SCAN", "starting_structure": "a calculated one from the Alexandria database"}, "values": {"log_moment_slope_with_log_volume": 0.63, "hydrostatic_bulk_modulus_GPa": 229}, "ground_state": {"method": "r²SCAN", "program": "dft", "energy_above_hull_meV_per_atom": 60, "magnetic_order": "ferromagnetic"}, "notes_on_the_results": {"notes": ["With 2% less and more volume (steps of 0.02 in ln V), and the shape and atoms relaxed, in the same magnetic order, the pressure changes by +4.85 and −4.32 GPa, which is a bulk modulus of 229 GPa. Each 1% of volume changes a by 0.30%, b by 0.44% and c by 0.25%.", "The integral of the spin density's size, which is 0.73 μB per atom, changes by −1.28% when squeezed and by +1.24% when stretched, so d ln m/d ln V is 0.63. The net moment changes by −0.013 and +0.013 μB per formula unit.", "The remaining notes are on the crystal's structure and ground state.", "The crystal lies 60 meV per atom above another structure of this formula, one from the Materials Project in space group P4/mmm."]}, "run_times": {"this_property": ["r²SCAN relaxation in a fixed cell, 8 runs (4 atoms, 3,888 k-points, spin-polarised): from 21 s (1 step) to 43 s (4 steps) on 16 vCPUs (AMD EPYC), summing to 4.2 min."]}}